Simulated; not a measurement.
{"formula": "SrBiSbO6", "space_group": "P-31c", "property": "electronic permittivity and Born charges", "method": {"name": "HSE06 perturbation theory, with the ions held, on the structure from r²SCAN", "program": "dft", "known_error": "In our tests of HSE06 on 19 crystals without moments, the electronic permittivity was typically 2% from the measured one, and at worst 35% too low."}, "notes": ["The indices and the reflectance, at normal incidence, hold well below the gap and above the vibrations, and the polarisability is by Clausius and Mossotti's relation. A single permittivity is a mean over directions, and the single index and the reflectance follow from the mean electronic permittivity. The principal indices are listed lowest first, and the birefringence is their spread.", "Tensors have x along a and y in the plane of a and b, and a Born tensor is that of the atom at its site's listed position, with a row for each direction of the field.", "The structure's stability wasn't tested in HSE06.", "The values leave out spin–orbit coupling.", "The remaining notes are on the crystal's structure and ground state.", "The gap in r²SCAN is typically 20 to 30% too narrow, by our tests."], "structure": {"cell": {"a": 5.435, "c": 10.744}, "sites": [["Sr", "2b", 0, 0, 0], ["Bi", "2c", "1/3", "2/3", 0.25], ["Sb", "2d", "2/3", "1/3", 0.25], ["O", "12i", 0.0151, 0.3814, 0.6445]], "relaxed_in": "r²SCAN", "starting_structure": "a calculated one from the Alexandria database"}, "values": {"electronic_permittivity": 3.5, "refractive_index": 1.87, "principal_refractive_indices": [1.702, 1.949, 1.949], "birefringence": 0.247, "reflectance_below_the_gap": 0.092, "electronic_polarisability_Å3_per_formula_unit": 14.9, "electronic_permittivity_tensor": [[3.8, 0, 0], [0, 3.8, 0], [0, 0, 2.9]], "born_charges_e": [{"site": "Sr", "mean": 2.7, "tensor": [[2.47, 0.11, 0], [-0.11, 2.47, 0], [0, 0, 3.16]]}, {"site": "Bi", "mean": 4.36, "tensor": [[5.08, 0, 0], [0, 5.08, 0], [0, 0, 2.91]]}, {"site": "Sb", "mean": 4.41, "tensor": [[5.34, 0, 0], [0, 5.34, 0], [0, 0, 2.55]]}, {"site": "O", "mean": -1.91, "tensor": [[-2.35, -0.46, 0.07], [-0.39, -1.95, -0.33], [0.23, -0.38, -1.44]]}]}, "ground_state": {"method": "r²SCAN", "program": "dft", "energy_above_hull_meV_per_atom": 14, "magnetic_order": "none"}, "run_times": {"this_property": ["HSE06 single point (18 atoms, 32 k-points): 22 s on 16 vCPUs (AMD EPYC).", "HSE06 DFPT permittivity and Born charges with their ground state (18 atoms, 32 k-points, further k-points of its own for the field's response): 59 s on 32 vCPUs (AMD EPYC).", "Together these used 37 vCPU-minutes."]}}